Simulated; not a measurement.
{"formula": "Ca2Sn", "space_group": "Pnma", "property": "point defect", "of": {"defect": "Sn vacancy"}, "method": {"name": "r²SCAN supercell at one k-point, searched from several starting structures in PBEsol, corrected for its size, and set against HSE06's band edges", "program": "VASP 6.6.1, with our DFT code for the band edges and the permittivity, and pydefect 0.10.1 for the correction", "known_error": "Seven anion vacancies' levels were 0.6 eV from measured ones on average; formation energies were 0.5 eV off for Schottky and Frenkel pairs, nearly all in halides, and a like calculation of neutral oxygen vacancies was 0.8 eV off."}, "notes": ["Each charge's spin was chosen at a k-point that splits degenerate levels, and in PBEsol unless another came close there, so a higher one may be the true one."], "caution": "Some of these results are doubtful; see the notes after them.", "structure": {"cell": {"a": 7.926, "b": 5.067, "c": 9.532}, "sites": [["Ca", "4c", 0.0216, 0.25, 0.1839], ["Ca", "4c", 0.1574, 0.25, 0.5715], ["Sn", "4c", 0.2508, 0.25, 0.8921]], "relaxed_in": "r²SCAN", "starting_structure": "a calculated one from the Materials Project"}, "values": {"host_band_gap_eV": 0.39, "stable_charges": [1, 0], "further_charges_may_be_stable": true, "transition_levels": [{"charges": "+1/0", "above_valence_band_eV": 0.32, "below_conduction_band_eV": 0.08}], "formation_energy_with_fermi_level_at_valence_band_top_eV": {"+2": 0.48, "+1": 0.46, "0": 0.78}, "formation_energy_with_fermi_level_in_mid_gap_eV": 0.66, "growth_for_these_energies": {"favours_the_defect": "most", "chemical_potentials_from_elements_at_0_K_eV": {"Sn": -2.3}, "in_equilibrium_with": ["elemental Ca"]}, "opposite_growth": {"chemical_potentials_from_elements_at_0_K_eV": {"Sn": -0.7}, "in_equilibrium_with": ["solid CaSn from the Materials Project"], "adds_to_formation_energy_eV": 1.6}, "unpaired_electrons": {"+1": 1, "0": 2}}, "ground_state": {"method": "r²SCAN", "program": "our DFT code", "energy_above_hull_meV_per_atom": 0, "magnetic_order": "none"}, "notes_on_the_results": {"notes": ["Charges from +4 to 0 were calculated, in a supercell of 48 atoms whose images lie 12.4 Å apart. There, at one mean-value k-point, away from Γ, VASP relaxed twelve defect structures with PBEsol, and then, with r²SCAN, the best at each charge that the defect held. A relaxation stops, often at its first step in the second functional, once it is predicted to gain under 4 meV more in the first or 8 meV in the second, and that gain is counted. One that runs out of steps may have up to 50 meV left. The size correction (after Kumagai and Oba) uses a static permittivity of 22 to 26 by axis, from our DFT code's perturbation theory with r²SCAN. That functional gives this crystal a direct gap of only 0.31 eV, so the permittivity is a rough one, from a coarse k-mesh that avoids the points of high symmetry.", "Aligned by the mean electrostatic potential, HSE06's valence-band top lies 0.03 eV below r²SCAN's, and its conduction-band bottom 0.04 eV above r²SCAN's, whose gap is 0.32 eV with the supercell's settings. These values leave out spin–orbit coupling, which hardly changes the ground state's gap. Unless it is said below, a deep level stays put while those edges move, so its depth changes by that edge's shift.", "At a charge of +1, with one unpaired electron and 52% of the atoms' spin on five Ca, its 9 nearest Ca (at first 3.14 to 3.69 Å away) move by up to 0.2 Å outwards and 0.2 Å inwards. At a charge of 0, with two unpaired electrons and 64% of the atoms' spin on seven Ca, its 9 nearest Ca (at first 3.14 to 3.69 Å away) move by up to 0.2 Å outwards and 0.3 Å inwards.", "No run was made at a negative charge, since the search stops where PBEsol shows no level of the defect's own for more electrons, so such a state isn't ruled out.", "The remaining notes are on the crystal's structure and ground state.", "In r²SCAN, a gap as narrow as this crystal's is often half the real one, or less."]}, "run_times": {"this_property": ["Our DFT code, r²SCAN single point (12 atoms, 45 k-points): 11 s on 4 vCPUs (AMD EPYC).", "Our DFT code, HSE06 single point with band energies (12 atoms, 54 k-points, bands at 3 k-points): 4.5 min on 16 vCPUs (AMD EPYC).", "Our DFT code, r²SCAN single point with band energies (12 atoms, 54 k-points, bands at 4 k-points): 12 s on 4 vCPUs (AMD EPYC).", "Our DFT code, r²SCAN DFPT permittivity and Born charges with their ground state (12 atoms, 45 k-points): 3.5 min on 16 vCPUs (AMD EPYC).", "Our DFT code, r²SCAN DFPT Γ-point phonons with their ground state (12 atoms, 45 k-points): 17 min on 16 vCPUs (AMD EPYC).", "pydefect, finite-size charge corrections, 11 runs: 2 s each on 4 vCPUs (AMD EPYC), summing to 22 s.", "Its runs, timed or not, include those on the perfect crystal, and any on an element, but not those behind its hull of competing phases."]}}